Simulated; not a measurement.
{"material": "amorphous Ta₀.₉Sr₀.₁O₂.₃₅ on GaAs", "family": "amorphous insulators on silicon, germanium and other cubic channels", "design": {"channel": "GaAs", "host": "Ta", "guest": "Sr", "share": 0.1, "nitrogen": 0}, "what": "one periodic stack of amorphous Ta₀.₉Sr₀.₁O₂.₃₅ and GaAs(001), with two interfaces", "formula": "Ga48Sr4Ta34As40O101", "method": "A stack is periodic, with two abrupt interfaces on GaAs(001), and has no native oxide, interlayer, hydrogen or fixed charge. Both of the channel's faces end in Ga. The insulator has just enough extra anions to take the electrons of the faces' cut bonds. The insulator was melted and quenched between the faces by the learned potential PET-MAD, with every mass set to 25 u, under restraints that keep the channel whole, its back bonds free of anions, the anions apart and the film unpolarised. Then r²SCAN relaxed it for up to about eight steps at one k-point, with the channel's inner planes held, and lined up the two sides by the potentials at their atoms. The insulator's edges are medians over 6 cells of the glass alone, which PET-MAD quenched and r²SCAN relaxed. They are from PBE0 with 1/ε∞ of exact exchange, in one snapshot of PET-MAD's zero-point and 300 K vibrations. The channel's edges are HSE06's at r²SCAN's lattice, with the valence edge raised as spin–orbit coupling raises r²SCAN's. The code is our DFT code, but for the channel's lattice and spin–orbit shift and the glass's ε∞, which are VASP's.", "check_against_measurements": {"summary": "This method failed its check, against internal photoemission from one group on 12 channels and photoemission from seven groups on silicon. Between channels, a change in the insulator's conduction edge over the channel's valence edge was 0.68 eV off (root mean square), where 0.5 was allowed and predicting no change gives 0.70. A change of insulator was 0.69 eV off for electrons, against 0.64, and 0.87 for holes, against 0.92. Without silica, both were about twice as far off as predicting no change. Against internal photoemission, the conduction edges of insulators other than silica lay 0.5 eV too low on silicon, on average, and 0.5 eV too high on germanium. Barriers for holes were 0.7 eV too high on average, and Al₂O₃'s and HfO₂'s on silicon 0.9 to 2.3 eV too high. Nine of the alloy channels weren't compared, SiGe among them. The channel's gap, which the barrier for electrons subtracts, is unchecked, as are the density, the permittivity and the bonds.", "properties": {}}, "caveats": ["The potential feels no long-range field, and it sets where the ions near the interface end up, and so the interface's dipole. Melting eight pairs again in r²SCAN moved their mean barriers by up to 0.7 eV, and the standard errors leave that out.", "A stack has a gap if r²SCAN gives it over 0.3 eV at its one k-point. The others are averaged in, and the mean is unsound if they are the majority.", "By our own rule, a cell is partly crystallised if its cations' strongest Bragg peak is over half a perfect crystal's. Glassy ones have 0.15 to 0.4 of it, and some lie between.", "The hybrid's gaps of these glasses can miss those of real films by about 2 eV either way. Silica's is 9.9 eV against a measured 8.9 (Afanas'ev and Stesmans, 2000)."], "this_stack": {"electron_barrier_ev": 0.693, "hole_barrier_ev": 3.81, "r2scan_gap_at_one_k_point_ev": 1.307}, "mean_of_all_stacks": {"electron_barrier_ev": 1.074, "hole_barrier_ev": 3.429, "percent_with_a_gap": 100.0}, "partly_crystallised": false, "strongest_bragg_peak_of_the_cations": 0.275, "mean_atom_of_the_channel_faces": {"bonds_to_insulator_anions": 2.062, "bonds_to_insulator_cations": 0.062, "bonds_along_the_face": 0.0, "share_with_under_four_bonds": 0.0}, "largest_force_left_ev_angstrom": 0.082, "quench_ps": 13.8, "structure_from_learned_potential": {"lattice_angstrom": [[11.336, 0.0, 0.0], [0.0, 11.336, 0.0], [0.0, 0.0, 34.492]], "sites_fractional": [["Ga", 0.9945, 0.9968, 0.4131], ["Ga", 0.2894, 0.3123, 0.4104], ["Ga", 0.0228, 0.5251, 0.4139], ["Ga", 0.2325, 0.7233, 0.4172], ["Ga", 0.5163, 0.0128, 0.3931], ["Ga", 0.7322, 0.2152, 0.4095], ["Ga", 0.5071, 0.4983, 0.4063], ["Ga", 0.7081, 0.7041, 0.4187], ["As", 0.1305, 0.3891, 0.3703], ["As", 0.3716, 0.1469, 0.3679], ["As", 0.1241, 0.8686, 0.3744], ["As", 0.3744, 0.6297, 0.3708], ["As", 0.6324, 0.3663, 0.3687], ["As", 0.8867, 0.1298, 0.3693], ["As", 0.6405, 0.8636, 0.3677], ["As", 0.8703, 0.6267, 0.3753], ["Ga", 0.0075, 0.2578, 0.3287], ["Ga", 0.2479, 0.0006, 0.3313], ["Ga", 0.9965, 0.751, 0.3314], ["Ga", 0.2544, 0.5075, 0.3282], ["Ga", 0.5031, 0.255, 0.3265], ["Ga", 0.7576, 0.0015, 0.3284], ["Ga", 0.5002, 0.7517, 0.3288], ["Ga", 0.7558, 0.5001, 0.3303], ["As", 0.125, 0.125, 0.2876], ["As", 0.375, 0.375, 0.2876], ["As", 0.125, 0.625, 0.2876], ["As", 0.375, 0.875, 0.2876], ["As", 0.625, 0.125, 0.2876], ["As", 0.875, 0.375, 0.2876], ["As", 0.625, 0.625, 0.2876], ["As", 0.875, 0.875, 0.2876], ["Ga", 0.0, 0.0, 0.2465], ["Ga", 0.25, 0.25, 0.2465], ["Ga", 0.0, 0.5, 0.2465], ["Ga", 0.25, 0.75, 0.2465], ["Ga", 0.5, 0.0, 0.2465], ["Ga", 0.75, 0.25, 0.2465], ["Ga", 0.5, 0.5, 0.2465], ["Ga", 0.75, 0.75, 0.2465], ["As", 0.125, 0.375, 0.2054], ["As", 0.375, 0.125, 0.2054], ["As", 0.125, 0.875, 0.2054], ["As", 0.375, 0.625, 0.2054], ["As", 0.625, 0.375, 0.2054], ["As", 0.875, 0.125, 0.2054], ["As", 0.625, 0.875, 0.2054], ["As", 0.875, 0.625, 0.2054], ["Ga", 0.0, 0.25, 0.1643], ["Ga", 0.25, 0.0, 0.1643], ["Ga", 0.0, 0.75, 0.1643], ["Ga", 0.25, 0.5, 0.1643], ["Ga", 0.5, 0.25, 0.1643], ["Ga", 0.75, 0.0, 0.1643], ["Ga", 0.5, 0.75, 0.1643], ["Ga", 0.75, 0.5, 0.1643], ["As", 0.125, 0.125, 0.1233], ["As", 0.375, 0.375, 0.1233], ["As", 0.125, 0.625, 0.1233], ["As", 0.375, 0.875, 0.1233], ["As", 0.625, 0.125, 0.1233], ["As", 0.875, 0.375, 0.1233], ["As", 0.625, 0.625, 0.1233], ["As", 0.875, 0.875, 0.1233], ["Ga", 0.9915, 0.0033, 0.0802], ["Ga", 0.2516, 0.2456, 0.0822], ["Ga", 0.9997, 0.5012, 0.0823], ["Ga", 0.2446, 0.7558, 0.0793], ["Ga", 0.4974, 1.0, 0.0799], ["Ga", 0.7462, 0.2522, 0.0824], ["Ga", 0.4913, 0.5052, 0.0825], ["Ga", 0.7525, 0.7563, 0.0817], ["As", 0.1217, 0.3678, 0.0416], ["As", 0.3698, 0.1243, 0.0382], ["As", 0.1303, 0.8994, 0.0395], ["As", 0.3628, 0.6142, 0.0374], ["As", 0.6246, 0.3856, 0.0445], ["As", 0.8495, 0.1223, 0.0379], ["As", 0.6238, 0.8737, 0.0375], ["As", 0.8881, 0.6386, 0.0433], ["Ga", 0.9957, 0.2382, 0.0037], ["Ga", 0.2269, 0.0488, 0.9859], ["Ga", 0.0247, 0.7567, 0.0014], ["Ga", 0.2582, 0.4546, 0.9949], ["Ga", 0.4911, 0.2729, 0.005], ["Ga", 0.717, 0.0015, 0.9848], ["Ga", 0.5234, 0.7122, 0.0022], ["Ga", 0.7373, 0.532, 0.0082], ["O", 0.3532, 0.3793, 0.9011], ["O", 0.9941, 0.1813, 0.8073], ["Sr", 0.6653, 0.0511, 0.579], ["Ta", 0.2729, 0.7617, 0.9418], ["O", 0.0421, 0.3687, 0.7237], ["Ta", 0.0112, 0.3066, 0.849], ["Ta", 0.7149, 0.9578, 0.4666], ["O", 0.4797, 0.5015, 0.7263], ["O", 0.9226, 0.7975, 0.9604], ["O", 0.381, 0.9134, 0.7976], ["Ta", 0.4352, 0.0193, 0.6442], ["Ta", 0.5433, 0.8142, 0.718], ["O", 0.0759, 0.9645, 0.6876], ["Sr", 0.8089, 0.4536, 0.6009], ["O", 0.8808, 0.8337, 0.6739], ["Ta", 0.3785, 0.9297, 0.4678], ["Ta", 0.1082, 0.8993, 0.8617], ["O", 0.9815, 0.6402, 0.7172], ["O", 0.2977, 0.6005, 0.913], ["O", 0.4711, 0.1496, 0.5409], ["O", 0.068, 0.1018, 0.9764], ["O", 0.2964, 0.7799, 0.4646], ["O", 0.061, 0.9988, 0.9029], ["O", 0.2399, 0.179, 0.7901], ["O", 0.3782, 0.8215, 0.7238], ["O", 0.725, 0.2467, 0.6129], ["Ta", 0.8724, 0.4204, 0.9283], ["O", 0.6293, 0.0905, 0.4298], ["O", 0.8302, 0.4671, 0.7458], ["O", 0.9232, 0.896, 0.7461], ["Ta", 0.1014, 0.2572, 0.7655], ["Ta", 0.5383, 0.732, 0.6177], ["O", 0.2632, 0.9166, 0.957], ["O", 0.3239, 0.6397, 0.7702], ["O", 0.5367, 0.9362, 0.4781], ["O", 0.0205, 0.9508, 0.8173], ["O", 0.8289, 0.0301, 0.945], ["Ta", 0.9232, 0.4912, 0.6974], ["Ta", 0.7826, 0.7415, 0.643], ["O", 0.5534, 0.7056, 0.7588], ["O", 0.9468, 0.445, 0.4543], ["O", 0.4902, 0.2068, 0.7301], ["O", 0.7296, 0.7943, 0.4624], ["O", 0.8606, 0.3881, 0.8283], ["O", 0.2808, 0.1547, 0.9472], ["O", 0.6882, 0.7812, 0.9039], ["Ta", 0.3784, 0.2504, 0.7682], ["O", 0.8051, 0.3696, 0.675], ["O", 0.4211, 0.1539, 0.8781], ["O", 0.6654, 0.6251, 0.6124], ["O", 0.2494, 0.9927, 0.8556], ["O", 0.2962, 0.0847, 0.6119], ["Ta", 0.6326, 0.1245, 0.7524], ["O", 0.6524, 0.7397, 0.6834], ["O", 0.8404, 0.4005, 0.5329], ["O", 0.3315, 0.9203, 0.5271], ["O", 0.4222, 0.3801, 0.4324], ["Ta", 0.4073, 0.0293, 0.8402], ["Ta", 0.9352, 0.0316, 0.7775], ["O", 0.0435, 0.4544, 0.6575], ["O", 0.1472, 0.7308, 0.5754], ["O", 0.1943, 0.5426, 0.853], ["O", 0.949, 0.2695, 0.9518], ["O", 0.1615, 0.6985, 0.9755], ["O", 0.3207, 0.3546, 0.6525], ["O", 0.6445, 0.6311, 0.9813], ["Ta", 0.159, 0.1575, 0.4839], ["O", 0.9478, 0.8083, 0.8746], ["O", 0.3938, 0.9237, 0.4143], ["O", 0.7108, 0.1624, 0.7073], ["O", 0.3082, 0.0352, 0.6812], ["O", 0.1692, 0.7772, 0.8967], ["Ta", 0.4158, 0.4802, 0.6763], ["Ta", 0.1993, 0.4423, 0.8987], ["O", 0.2495, 0.2922, 0.7302], ["O", 0.3286, 0.0904, 0.4719], ["O", 0.7394, 0.0151, 0.5146], ["Ta", 0.1737, 0.374, 0.6813], ["O", 0.0173, 0.1248, 0.7407], ["O", 0.3795, 0.3607, 0.9779], ["O", 0.3901, 0.7938, 0.8898], ["O", 0.0084, 0.4289, 0.8902], ["O", 0.6755, 0.8478, 0.6147], ["O", 0.6034, 0.5942, 0.4336], ["Ta", 0.9636, 0.1087, 0.9292], ["O", 0.4754, 0.1312, 0.7985], ["O", 0.901, 0.7517, 0.6003], ["O", 0.4329, 0.6162, 0.8332], ["O", 0.4425, 0.6164, 0.6475], ["O", 0.4132, 0.3951, 0.7896], ["O", 0.0864, 0.377, 0.8016], ["O", 0.0932, 0.9654, 0.6106], ["Ta", 0.3487, 0.0582, 0.5572], ["O", 0.1631, 0.292, 0.8707], ["O", 0.1027, 0.7501, 0.6599], ["Ta", 0.8554, 0.752, 0.9141], ["O", 0.258, 0.5132, 0.696], ["O", 0.5284, 0.9499, 0.8667], ["Ta", 0.4013, 0.237, 0.926], ["O", 0.2093, 0.1356, 0.5369], ["Ta", 0.0171, 0.8069, 0.7089], ["O", 0.5939, 0.9642, 0.9484], ["O", 0.859, 0.9852, 0.4416], ["Ta", 0.4748, 0.561, 0.7802], ["O", 0.772, 0.0636, 0.7806], ["Sr", 0.5103, 0.2266, 0.4759], ["Ta", 0.3003, 0.6703, 0.8602], ["O", 0.1435, 0.8231, 0.7464], ["Ta", 0.6754, 0.2689, 0.663], ["O", 0.4672, 0.9707, 0.5918], ["Ta", 0.0573, 0.801, 0.6113], ["O", 0.2111, 0.7777, 0.8252], ["O", 0.8424, 0.4469, 0.9806], ["O", 0.9345, 0.1893, 0.8817], ["O", 0.6746, 0.2748, 0.7785], ["O", 0.7505, 0.2721, 0.4611], ["Ta", 0.2873, 0.7998, 0.7706], ["O", 0.8459, 0.588, 0.6586], ["O", 0.2117, 0.2866, 0.4574], ["O", 0.0044, 0.2244, 0.4968], ["O", 0.8629, 0.5932, 0.9144], ["O", 0.1299, 0.6179, 0.4373], ["O", 0.632, 0.5187, 0.8006], ["O", 0.7456, 0.3672, 0.9065], ["Sr", 0.2993, 0.7065, 0.5312], ["Ta", 0.8841, 0.3356, 0.4873], ["O", 0.556, 0.3823, 0.6616], ["O", 0.452, 0.7663, 0.9556], ["O", 0.1001, 0.0425, 0.4516], ["Ta", 0.5428, 0.8534, 0.9134], ["O", 0.4814, 0.8639, 0.6596], ["O", 0.1212, 0.2128, 0.6611], ["O", 0.5359, 0.2114, 0.9565], ["O", 0.5568, 0.1233, 0.65], ["O", 0.4646, 0.7221, 0.5723], ["Ta", 0.7529, 0.4134, 0.7897], ["O", 0.1615, 0.4504, 0.9513], ["O", 0.5911, 0.9626, 0.7361], ["Ta", 0.1613, 0.0566, 0.6543]]}, "structure_after_r2scan": {"lattice_angstrom": [[11.336, 0.0, 0.0], [0.0, 11.336, 0.0], [0.0, 0.0, 34.492]], "sites_fractional": [["Ga", 0.9958, 0.9957, 0.4125], ["Ga", 0.2905, 0.3115, 0.4113], ["Ga", 0.0207, 0.5232, 0.414], ["Ga", 0.2307, 0.7189, 0.4163], ["Ga", 0.5155, 0.012, 0.3928], ["Ga", 0.7318, 0.2114, 0.4093], ["Ga", 0.5079, 0.4954, 0.4068], ["Ga", 0.7075, 0.7026, 0.4185], ["As", 0.13, 0.3867, 0.3711], ["As", 0.3713, 0.1473, 0.3684], ["As", 0.124, 0.8664, 0.3743], ["As", 0.3746, 0.6263, 0.371], ["As", 0.633, 0.3642, 0.369], ["As", 0.8875, 0.1292, 0.3693], ["As", 0.6392, 0.8618, 0.3677], ["As", 0.8695, 0.6255, 0.3753], ["Ga", 0.0075, 0.2578, 0.3285], ["Ga", 0.2475, 0.9996, 0.3314], ["Ga", 0.996, 0.7492, 0.331], ["Ga", 0.2533, 0.5056, 0.3283], ["Ga", 0.5029, 0.2549, 0.3265], ["Ga", 0.757, 0.0006, 0.3286], ["Ga", 0.4986, 0.7497, 0.3286], ["Ga", 0.7555, 0.4997, 0.3301], ["As", 0.125, 0.125, 0.2876], ["As", 0.375, 0.375, 0.2876], ["As", 0.125, 0.625, 0.2876], ["As", 0.375, 0.875, 0.2876], ["As", 0.625, 0.125, 0.2876], ["As", 0.875, 0.375, 0.2876], ["As", 0.625, 0.625, 0.2876], ["As", 0.875, 0.875, 0.2876], ["Ga", 0.0, 0.0, 0.2465], ["Ga", 0.25, 0.25, 0.2465], ["Ga", 0.0, 0.5, 0.2465], ["Ga", 0.25, 0.75, 0.2465], ["Ga", 0.5, 0.0, 0.2465], ["Ga", 0.75, 0.25, 0.2465], ["Ga", 0.5, 0.5, 0.2465], ["Ga", 0.75, 0.75, 0.2465], ["As", 0.125, 0.375, 0.2054], ["As", 0.375, 0.125, 0.2054], ["As", 0.125, 0.875, 0.2054], ["As", 0.375, 0.625, 0.2054], ["As", 0.625, 0.375, 0.2054], ["As", 0.875, 0.125, 0.2054], ["As", 0.625, 0.875, 0.2054], ["As", 0.875, 0.625, 0.2054], ["Ga", 0.0, 0.25, 0.1643], ["Ga", 0.25, 0.0, 0.1643], ["Ga", 0.0, 0.75, 0.1643], ["Ga", 0.25, 0.5, 0.1643], ["Ga", 0.5, 0.25, 0.1643], ["Ga", 0.75, 0.0, 0.1643], ["Ga", 0.5, 0.75, 0.1643], ["Ga", 0.75, 0.5, 0.1643], ["As", 0.125, 0.125, 0.1233], ["As", 0.375, 0.375, 0.1233], ["As", 0.125, 0.625, 0.1233], ["As", 0.375, 0.875, 0.1233], ["As", 0.625, 0.125, 0.1233], ["As", 0.875, 0.375, 0.1233], ["As", 0.625, 0.625, 0.1233], ["As", 0.875, 0.875, 0.1233], ["Ga", 0.9929, 0.0016, 0.0805], ["Ga", 0.2523, 0.2447, 0.0823], ["Ga", 0.0012, 0.4991, 0.0827], ["Ga", 0.2473, 0.7531, 0.0796], ["Ga", 0.4989, 0.9987, 0.0807], ["Ga", 0.748, 0.2502, 0.0826], ["Ga", 0.4941, 0.5023, 0.0827], ["Ga", 0.7539, 0.7547, 0.0819], ["As", 0.1218, 0.365, 0.0414], ["As", 0.3714, 0.1209, 0.0391], ["As", 0.132, 0.8954, 0.0396], ["As", 0.3639, 0.6095, 0.0375], ["As", 0.6271, 0.3825, 0.0444], ["As", 0.8497, 0.1174, 0.0378], ["As", 0.6243, 0.8711, 0.0379], ["As", 0.8903, 0.6362, 0.0436], ["Ga", 0.9976, 0.2321, 0.0041], ["Ga", 0.2297, 0.0382, 0.9878], ["Ga", 0.0283, 0.7499, 0.0017], ["Ga", 0.2605, 0.4494, 0.995], ["Ga", 0.4931, 0.2682, 0.0061], ["Ga", 0.7184, 0.9973, 0.9856], ["Ga", 0.5276, 0.7064, 0.0037], ["Ga", 0.7414, 0.5277, 0.0088], ["O", 0.3532, 0.3679, 0.9014], ["O", 0.9928, 0.1717, 0.8066], ["Sr", 0.6661, 0.0445, 0.5765], ["Ta", 0.2788, 0.752, 0.9431], ["O", 0.0476, 0.3524, 0.7241], ["Ta", 0.0124, 0.293, 0.8496], ["Ta", 0.7165, 0.9525, 0.4653], ["O", 0.4853, 0.4903, 0.7272], ["O", 0.9279, 0.7867, 0.9597], ["O", 0.3803, 0.9081, 0.797], ["Ta", 0.4377, 0.0077, 0.6432], ["Ta", 0.5475, 0.8029, 0.7185], ["O", 0.0806, 0.9511, 0.6876], ["Sr", 0.8025, 0.444, 0.5992], ["O", 0.8865, 0.82, 0.6729], ["Ta", 0.3796, 0.9217, 0.4671], ["Ta", 0.1124, 0.8874, 0.8627], ["O", 0.9834, 0.6278, 0.7166], ["O", 0.2996, 0.5891, 0.9138], ["O", 0.4747, 0.1413, 0.5413], ["O", 0.0719, 0.0958, 0.9764], ["O", 0.2968, 0.7732, 0.4639], ["O", 0.0645, 0.9887, 0.903], ["O", 0.2472, 0.1673, 0.7909], ["O", 0.3828, 0.8058, 0.7238], ["O", 0.7265, 0.2351, 0.613], ["Ta", 0.8746, 0.4116, 0.9285], ["O", 0.6295, 0.0856, 0.4296], ["O", 0.8384, 0.4536, 0.7461], ["O", 0.9276, 0.8819, 0.746], ["Ta", 0.1074, 0.2436, 0.7661], ["Ta", 0.5393, 0.7224, 0.6176], ["O", 0.2665, 0.9066, 0.9577], ["O", 0.3307, 0.6301, 0.7713], ["O", 0.5381, 0.9249, 0.4771], ["O", 0.0286, 0.9409, 0.8171], ["O", 0.8326, 0.0197, 0.9459], ["Ta", 0.9261, 0.4771, 0.6968], ["Ta", 0.7849, 0.7293, 0.6425], ["O", 0.5578, 0.6948, 0.7594], ["O", 0.9454, 0.4427, 0.4546], ["O", 0.4962, 0.1971, 0.7305], ["O", 0.735, 0.7895, 0.4626], ["O", 0.8649, 0.3794, 0.8294], ["O", 0.2868, 0.1423, 0.9481], ["O", 0.6937, 0.7741, 0.9046], ["Ta", 0.3857, 0.2397, 0.769], ["O", 0.8106, 0.354, 0.6751], ["O", 0.4239, 0.1452, 0.8787], ["O", 0.6657, 0.6146, 0.6124], ["O", 0.2555, 0.98, 0.8572], ["O", 0.2967, 0.068, 0.6107], ["Ta", 0.6382, 0.1127, 0.7531], ["O", 0.6574, 0.7299, 0.6837], ["O", 0.8363, 0.3931, 0.5326], ["O", 0.334, 0.9072, 0.5275], ["O", 0.4218, 0.3802, 0.4341], ["Ta", 0.4107, 0.0221, 0.8413], ["Ta", 0.9407, 0.0176, 0.7777], ["O", 0.051, 0.4431, 0.6589], ["O", 0.1551, 0.7153, 0.577], ["O", 0.1976, 0.5327, 0.8535], ["O", 0.9509, 0.2606, 0.9516], ["O", 0.1659, 0.6897, 0.9763], ["O", 0.3278, 0.3422, 0.6539], ["O", 0.6474, 0.626, 0.9818], ["Ta", 0.1587, 0.1528, 0.4847], ["O", 0.9557, 0.7969, 0.8742], ["O", 0.3922, 0.9233, 0.4139], ["O", 0.7142, 0.1488, 0.7074], ["O", 0.3099, 0.0216, 0.6799], ["O", 0.1766, 0.7669, 0.8972], ["Ta", 0.4223, 0.4704, 0.6775], ["Ta", 0.2005, 0.4318, 0.8992], ["O", 0.2557, 0.2806, 0.7309], ["O", 0.3309, 0.0818, 0.4751], ["O", 0.7398, 0.0114, 0.5133], ["Ta", 0.181, 0.3606, 0.6824], ["O", 0.0276, 0.1071, 0.7415], ["O", 0.3807, 0.3529, 0.9781], ["O", 0.3962, 0.78, 0.8903], ["O", 0.0117, 0.4178, 0.8902], ["O", 0.6792, 0.836, 0.6144], ["O", 0.6033, 0.593, 0.434], ["Ta", 0.9669, 0.0982, 0.9303], ["O", 0.4841, 0.1222, 0.799], ["O", 0.9048, 0.7308, 0.6008], ["O", 0.4393, 0.6028, 0.8345], ["O", 0.4481, 0.6077, 0.6492], ["O", 0.4191, 0.3853, 0.7905], ["O", 0.091, 0.3627, 0.8021], ["O", 0.0915, 0.9497, 0.6107], ["Ta", 0.3497, 0.0481, 0.5553], ["O", 0.1637, 0.2793, 0.8713], ["O", 0.1094, 0.7366, 0.6602], ["Ta", 0.8608, 0.742, 0.9136], ["O", 0.2638, 0.5008, 0.6972], ["O", 0.5296, 0.939, 0.8668], ["Ta", 0.405, 0.2285, 0.9277], ["O", 0.2087, 0.1281, 0.5381], ["Ta", 0.0218, 0.7939, 0.7087], ["O", 0.5957, 0.9574, 0.9484], ["O", 0.8607, 0.9824, 0.4412], ["Ta", 0.4806, 0.5507, 0.782], ["O", 0.7762, 0.0495, 0.7806], ["Sr", 0.5109, 0.2212, 0.4751], ["Ta", 0.3042, 0.659, 0.8612], ["O", 0.148, 0.808, 0.7462], ["Ta", 0.6776, 0.2556, 0.663], ["O", 0.4707, 0.9602, 0.5912], ["Ta", 0.0609, 0.7844, 0.6116], ["O", 0.2156, 0.7659, 0.8256], ["O", 0.8469, 0.4433, 0.9803], ["O", 0.9368, 0.1767, 0.8819], ["O", 0.6833, 0.2633, 0.7782], ["O", 0.7499, 0.2667, 0.461], ["Ta", 0.2914, 0.7901, 0.7712], ["O", 0.8443, 0.573, 0.6593], ["O", 0.2161, 0.281, 0.4589], ["O", 0.0055, 0.2216, 0.4969], ["O", 0.8676, 0.5836, 0.9133], ["O", 0.1297, 0.6139, 0.4373], ["O", 0.6388, 0.5081, 0.8004], ["O", 0.7463, 0.3596, 0.9075], ["Sr", 0.2987, 0.6927, 0.5289], ["Ta", 0.8831, 0.3313, 0.4868], ["O", 0.5632, 0.3738, 0.6616], ["O", 0.4566, 0.758, 0.9563], ["O", 0.1023, 0.0389, 0.4517], ["Ta", 0.5478, 0.8439, 0.9143], ["O", 0.4853, 0.8529, 0.6595], ["O", 0.1266, 0.2007, 0.6609], ["O", 0.5399, 0.2041, 0.9577], ["O", 0.5567, 0.115, 0.6503], ["O", 0.4614, 0.7082, 0.5733], ["Ta", 0.76, 0.4025, 0.79], ["O", 0.1614, 0.4402, 0.9516], ["O", 0.5933, 0.951, 0.7372], ["Ta", 0.1634, 0.0436, 0.6533]]}, "definitions": "The barrier for holes is the channel's valence edge less the insulator's, and that for electrons is the insulator's conduction edge less the channel's. By our own rule, the glass's valence edge passes over one filled level for every 20 anions, which in oxides usually puts it 0.2 to 0.7 eV under the highest, and with nitrogen can put it further. Its conduction edge passes over up to as many empty levels that are spread over fewer than ten atoms.", "run_times": ["r²SCAN and HSE06 on the channel's crystal in our DFT code (8 atoms): 46 s on 16 vCPUs (Intel Xeon).", "melt, quench and vibrations of the glass with PET-MAD, 6 runs (97 atoms): 2,061 to 2,220 s each on 4 vCPUs (AMD EPYC).", "r²SCAN relaxation of the glass in our DFT code, 6 runs (97 atoms): 237 to 556 s each on 16 vCPUs (AMD EPYC, Intel Xeon).", "levels of the glass in our DFT code, once with HSE06 and twice with dielectric-dependent PBE0, 6 runs (97 atoms): 220 to 418 s each on 16 vCPUs (AMD EPYC, Intel Xeon).", "melt and quench of the insulator on the channel with PET-MAD, 10 runs (227 atoms): 499 to 1,467 s each on 16 vCPUs (AMD EPYC, Intel Xeon).", "r²SCAN relaxation of the stack in our DFT code, 10 runs (227 atoms): 198 to 867 s each on 16 vCPUs (Intel Xeon)."]}